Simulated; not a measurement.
{"formula": "CsUOBr4", "space_group": "C2/m", "property": "band gap", "method": {"name": "HSE06, without phonons or spin–orbit coupling", "program": "dft", "known_error": "We have no test on such magnets, and in our tests on four magnetic dioxides of actinides HSE06 missed the measured gap by 0.3 eV on average."}, "notes": ["Whether the gap is direct is judged in the zone of the magnetic cell, which is twice as large as the crystal's primitive cell and folds its bands.", "Spin–orbit coupling, which is left out, splits a partly filled f shell, and may change this gap markedly.", "The remaining notes are on the crystal's structure and ground state.", "A partly filled 5f shell has several states in r²SCAN, and a calculation can end in one that is up to 0.1 eV per atom above the lowest, with another gap and another ranking of the magnetic orders.", "The ground state's moments on uranium are the spins alone, without the orbital moments that spin–orbit coupling brings. The real moments on uranium, and their order, may be quite different, or they may vanish.", "r²SCAN puts the filled 5f levels of uranium too high and the empty ones too low, so the real gap may be much wider than r²SCAN's, as it was by 1.5 to 2 eV in our tests of three dioxides.", "r²SCAN+rVV10 can choose the wrong magnetic order, or give one to a crystal that really has none."], "caution": "The crystal's structure or ground state is in some doubt; see the notes after the results.", "structure": {"cell": {"a": 13.306, "b": 4.13, "c": 8.635, "beta": 109.97}, "sites": [["Cs", "2a", 0, 0, 0], ["U", "2d", 0, 0.5, 0.5], ["O", "2c", 0, 0, 0.5], ["Br", "4i", 0.3535, 0, 0.6558], ["Br", "4i", 0.3438, 0, 0.1938]], "relaxed_in": "r²SCAN+rVV10", "starting_structure": "a guess, made by putting other elements into another crystal's structure, and relaxing or resizing it with learned potentials"}, "values": {"band_gap_eV": 3.12, "gap_type": "indirect", "least_direct_gap_eV": 3.17, "band_gap_with_spin_orbit_eV": null}, "ground_state": {"method": "r²SCAN+rVV10", "program": "dft", "energy_above_hull_meV_per_atom": 0, "band_gap_eV": 1.52, "band_gap_with_spin_orbit_eV": 1.25, "magnetic_order": "antiferromagnetic"}, "notes_on_the_results": {"notes": ["HSE06 with spin–orbit coupling isn't set up here for magnets. The change that the coupling makes in r²SCAN+rVV10 would leave a gap of 2.86 eV, but what it does to this partly filled shell there needn't hold in HSE06.", "The remaining notes are on the crystal's structure and ground state.", "The crystal's strongest bonds, judged by their lengths, formed layers before its relaxation, and now form a three-dimensional network."]}, "run_times": {"this_property": ["HSE06 single point with band energies, 2 runs (14 atoms, 18 k-points, bands at 8 k-points, spin-polarised): 3.8 to 6.4 min each on 16 vCPUs (AMD EPYC).", "PBEsol+U single point, 2 runs (14 atoms, 8 k-points, spin-polarised): 18 to 28 s each on 4 vCPUs (Intel Xeon).", "PBEsol+U search for the lowest filling of the orbitals (14 atoms, 8 k-points, spin-polarised, light settings): 50 s on 4 vCPUs (Intel Xeon).", "Together these used 2.8 vCPU-hours."]}}